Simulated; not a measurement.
{"formula": "BaSr2V2O8", "space_group": "R-3m", "property": "electronic permittivity and Born charges", "method": {"name": "HSE06 perturbation theory, with the ions held, on the structure from r²SCAN", "program": "dft", "known_error": "In our tests of HSE06 on 19 crystals without moments, the electronic permittivity was typically 2% from the measured one, and at worst 35% too low."}, "notes": ["The indices and the reflectance, at normal incidence, hold well below the gap and above the vibrations, and the polarisability is by Clausius and Mossotti's relation. A single permittivity is a mean over directions, and the single index and the reflectance follow from the mean electronic permittivity. The principal indices are listed lowest first, and the birefringence is their spread.", "Tensors have x along a and y in the plane of a and b, and a Born tensor is that of the atom at its site's listed position, with a row for each direction of the field. An element's sites are numbered in the structure's order.", "The remaining notes are on the crystal's structure and ground state.", "In our tests on thirteen oxides of pentavalent V, the gap in r²SCAN was from 13% narrower than the measured one to 30% wider, and more often wider."], "caution": "Some of these results are doubtful; see the notes after them.", "structure": {"cell": {"a": 5.651, "c": 20.487}, "sites": [["Ba", "3a", 0, 0, 0], ["Sr", "6c", 0, 0, 0.2036], ["V", "6c", 0, 0, 0.4091], ["O", "6c", 0, 0, 0.3258], ["O", "18h", 0.164, 0.836, 0.562]], "relaxed_in": "r²SCAN", "starting_structure": "a calculated one, made by putting other elements into a structure from the Materials Project or the Crystallography Open Database and relaxing it with the learned potential PET-OMat"}, "values": {"electronic_permittivity": 3.51, "refractive_index": 1.87, "principal_refractive_indices": [1.873, 1.873, 1.877], "birefringence": 0.004, "reflectance_below_the_gap": 0.093, "electronic_polarisability_Å3_per_formula_unit": 20.6, "electronic_permittivity_tensor": [[3.51, 0, 0], [0, 3.51, 0], [0, 0, 3.52]], "born_charges_e": [{"site": "Ba", "mean": 2.73, "tensor": [[2.88, 0, 0], [0, 2.88, 0], [0, 0, 2.42]]}, {"site": "Sr", "mean": 2.87, "tensor": [[2.67, 0, 0], [0, 2.67, 0], [0, 0, 3.28]]}, {"site": "V", "mean": 3.53, "tensor": [[3.49, 0, 0], [0, 3.49, 0], [0, 0, 3.61]]}, {"site": "O1", "mean": -1.82, "tensor": [[-1.08, 0, 0], [0, -1.08, 0], [0, 0, -3.31]]}, {"site": "O2", "mean": -1.98, "tensor": [[-2.66, 0.84, 0.52], [0.84, -1.69, -0.3], [0.54, -0.31, -1.59]]}]}, "ground_state": {"method": "r²SCAN", "program": "dft", "energy_above_hull_meV_per_atom": 0, "magnetic_order": "none"}, "notes_on_the_results": {"notes": ["The structure's stability wasn't tested in HSE06. In r²SCAN a vibration at Γ is imaginary, at 96i cm⁻¹."]}, "run_times": {"this_property": ["HSE06 single point (13 atoms, 16 k-points): 9 s on 16 vCPUs (AMD EPYC).", "HSE06 DFPT permittivity and Born charges with their ground state (13 atoms, 16 k-points, further k-points of its own for the field's response): 31 s on 16 vCPUs (AMD EPYC).", "Together these used 11 vCPU-minutes."]}}